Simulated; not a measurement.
{"formula": "GeTe", "space_group": "Fm-3m", "property": "relaxed structure and formation energy", "method": {"name": "r²SCAN+rVV10", "program": "dft", "known_error": "On compounds with a large volume per atom in our tests, it missed measured formation enthalpies by 0.06 eV per atom and volumes by 1.7% on average. Its competing phases and elements may have used one too. Put on one zero, their energies agreed within 0.13 meV per atom in nine of ten, but about one magnetic run in fifty ended in another state."}, "notes": ["A learned potential took the relaxation's first steps, and DFT finished it. No distortion of lower symmetry was looked for, except any that an order of spins or orbitals brings, so the crystal may be unstable against one.", "The hull is built from a list of measured and predicted phases of these elements, in the same method. Most of those were relaxed by a learned potential and then loosely by DFT, which in a few left the potential's cell as it was.", "The formation energy is relative to diamond Ge and trigonal Te.", "A real form can lie above another if it is made at high pressure or temperature. DFT can also misrank two forms, as r²SCAN puts rutile above anatase, and hcp Co above bcc.", "With spin–orbit coupling a gap in r²SCAN+rVV10 is usually too narrow, so it needn't be nearer the real one than the gap without."], "caution": "Some of these results are doubtful; see the notes after them.", "structure": {"cell": {"a": 5.945}, "sites": [["Ge", "4a", 0, 0, 0], ["Te", "4b", 0.5, 0.5, 0.5]], "relaxed_in": "r²SCAN+rVV10", "before_relaxation": {"source": "a calculated one from the Materials Project", "space_group": "Fm-3m", "cell": {"a": 6.009}, "sites": [["Ge", "4a", 0, 0, 0], ["Te", "4b", 0.5, 0.5, 0.5]]}}, "values": {"formation_energy_eV_per_atom": -0.02, "energy_above_hull_meV_per_atom": 49, "cohesive_energy_eV_per_atom": 3.3, "band_gap_eV": 0.12, "gap_is_direct": true, "least_direct_gap_eV": 0.12, "density_g_per_cm3": 6.33, "volume_Å3_per_atom": 26.26, "magnetic_order": "none", "formation_energy_with_spin_orbit_eV_per_atom": -0.011, "band_gap_with_spin_orbit_eV": 0.0, "states_at_fermi_level_with_spin_orbit_per_eV_per_atom": 0.002, "dimensions_of_bonding": 3, "is_polar": false, "nearest_neighbours_Å": {"Ge–Te": 2.97}, "neighbours": {"Ge": "6 Te at 2.97 Å [GeTe₆ octahedron]", "Te": "6 Ge at 2.97 Å"}, "lowest_mixture_of_other_formulas": [{"formula": "Ge2Te3", "space_group": "P-31m", "share_of_atoms": 0.833, "formation_energy_eV_per_atom": -0.035, "structure_is_from": "Alexandria"}, {"formula": "Ge", "share_of_atoms": 0.167}], "energy_above_that_mixture_meV_per_atom": 10}, "measured": ["The measured melting point is 997 K (quoted by Bletskan, Journal of Ovonic Research, 2005).", "Measured on GeTe (R3m): cohesive energy 589 kJ/mol (heats of formation).", "Measured on GeTe (R3m): cohesive energy 589 kJ/mol, or 3.05 eV per atom (heats of formation).", "Measured: density 6.14 g/cm³ (halite).", "Measured: density 6.19 g/cm³ (β, cubic).", "Measured on GeTe (R3m): formation enthalpy -49.6 kJ/mol, or -0.257 eV per atom (at 298 K).", "Measured on GeTe (R3m): formation enthalpy -7.8 kcal/mol (298 K).", "Measured on GeTe (R3m): formation enthalpy -33.4 kJ/mol (298 K).", "Measured on GeTe (R3m): optical gap 0.8 eV (crystalline, approximate absorption edge, probably Burstein-shifted above the true gap).", "Measured on GeTe (amorphous): optical gap 0.7 eV (amorphous).", "Measured: volume 27.16 Å³/atom (diffraction).", "Measured: volume 26.81 Å³/atom (diffraction)."], "notes_on_the_results": {"notes": ["The values with spin–orbit coupling rest on a further run, with no atom moved. All the others leave it out. The states at the Fermi level that it has with the coupling are averaged over about 0.1 eV, and the mesh of k-points doesn't resolve so few.", "With a gap as narrow as this crystal's, r²SCAN+rVV10 can put the wrong valley lowest, as it does in Ge.", "Through its 6 Te, Ge shares edges with 12 Ge, and corners with 6 Ge (Ge–Te–Ge 180°).", "The crystal lies 49 meV per atom above another structure of this formula, one from Alexandria in space group R-3m, whose strongest bonds, judged by their lengths, form layers. That structure has a formation energy of −0.069 eV per atom and 28.5 Å³ per atom, and is listed with 4 atoms in its primitive cell. On its own mesh of k-points, that structure's gap is zero in r²SCAN+rVV10.", "The relaxed crystal is itself among the listed phases, one from the Materials Project, and the Materials Project or the COD lists a sample in its space group.", "No moments survive from a start with parallel spins.", "The band gap is direct, at L.", "With spin–orbit coupling it has no gap, as the valence and conduction bands touch.", "In r²SCAN+rVV10, a gap as narrow as this crystal's is often half the real one, or less."]}, "run_times": {"relaxation_and_ground_state": ["r²SCAN+rVV10 single point, 3 runs (2 atoms): from 3 s (6×6×6 k-mesh, spin-polarised) to 5 s (6×6×6 k-mesh) on 4 vCPUs (AMD EPYC), summing to 11 s.", "r²SCAN+rVV10 relaxation (2 atoms, 7×7×7 k-mesh, 4 steps): 3 s on 4 vCPUs (AMD EPYC).", "r²SCAN+rVV10 single point with band energies, 6 runs (2 atoms, 432 k-points): from 2 s (bands at 34 k-points) to 4 s (bands at 3 k-points) on 4 vCPUs (AMD EPYC), summing to 16 s.", "r²SCAN+rVV10+SOC single point with band energies (2 atoms, 6×6×6 k-mesh, bands at 9 k-points): 6 s on 4 vCPUs (AMD EPYC).", "r²SCAN+rVV10+SOC single point with density of states (2 atoms, 14×14×14 k-mesh): 12 s on 16 vCPUs (AMD EPYC).", "Together these used 5.6 vCPU-minutes."]}}